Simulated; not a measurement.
{"formula": "PdF3", "space_group": "P321", "property": "a calculation that gave no result", "of": {"calculation": "magnetocrystalline anisotropy", "settings": {"functional": "r2SCAN", "self-consistent": false}}, "method": {"name": "magnetocrystalline anisotropy, for the crystal as relaxed in r²SCAN", "program": "dft"}, "notes": ["The remaining notes are on the crystal's structure and ground state.", "A real form can lie above another if it is made at high pressure or temperature. DFT can also misrank two forms, as r²SCAN puts rutile above anatase, and hcp Co above bcc.", "Without a U, r²SCAN can turn an insulating oxide or halide with moments into a metal.", "r²SCAN can give a metal moments that are too large, or that the real one lacks, and can choose the wrong order."], "caution": "The crystal's structure or ground state is in some doubt; see the notes after the results.", "structure": {"cell": {"a": 5.213, "c": 7.256}, "sites": [["Pd", "1a", 0, 0, 0], ["Pd", "2d", "1/3", "2/3", 0.3424], ["F", "3f", 0.6252, 0, 0.5], ["F", "6g", 0.0641, 0.3406, 0.1847]], "relaxed_in": "r²SCAN", "starting_structure": "a calculated one from the Materials Project"}, "ground_state": {"method": "r²SCAN", "program": "dft", "energy_above_hull_meV_per_atom": 69, "magnetic_order": "ferrimagnetic"}, "notes_on_the_results": {"notes": ["The anisotropy is not settled, since the spins' response to spin–orbit coupling could not be solved.", "The remaining notes are on the crystal's structure and ground state.", "The crystal lies 69 meV per atom above another structure of this formula, one from our own calculations in space group R-3.", "The Pd ions lie on a symmetry axis and, by a rough count from the net moment, may have their d level partly filled. Uniform strains that split it led to no clearly lower state, but no run started from a Jahn–Teller distortion that alternates from ion to ion. So r²SCAN could have missed a gap that needs such a distortion, or an order of the orbitals or charges."]}, "run_times": {"this_calculation": ["r²SCAN single point with force-theorem magnetic anisotropy, stopped by an error (12 atoms, 240 k-points, spin-polarised): 44 s on 16 vCPUs (Intel Xeon)."]}}